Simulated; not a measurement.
{"material": "amorphous SiO₂/largely crystalline HfO₂ with an oxide layer of 75% C and 25% Dy", "family": "dipole layers between amorphous silica and largely crystalline hafnia", "design": {"dopant": "Dy", "codopant": "C", "share": 75}, "added_cations_1e14_per_cm2": {"C": 5.44, "Dy": 1.81}, "method": "Learned potentials made this structure. NEP89 quenched the two films, and PET-MAD relaxed them, and then, with every mass set to 25 u, melted the middle of the stack at 5000 K, held it at 3200 K for 4.5 ps, cooled it to 1400 K in 9 ps and then to 100 K, and relaxed it. r²SCAN in our DFT code at 500 eV (PAW, Γ point, dipole correction) then relaxed it for up to 12 steps, towards 0.12 eV/Å. Atoms tagged 0 stayed where the potentials put them, and those tagged 2 moved as one body. The undoped stacks' and crystalline oxides' values were calculated beforehand in our DFT code, with the same PAW files. A threshold shift is the vacuum step of a blank, which is the same stack with a layer of HfO₂, less this stack's. The learned potential is poor for open 4f shells, so it melted Y in place of Dy, and only the DFT relaxation tells the two apart. There Dy is trivalent, with its 4f electrons held in the core, so their levels are left out of the gap. In trials with C alone, no chain of bonds joined the silica to the hafnia in 12 of 16 cells. The shift of such a cell is that of two separate faces with the oxide between them, and not of a bonded gate stack. About half of the carbon was free CO₂.", "check_against_measurements": "This method missed its check: for six elements, differences between mean shifts were 0.32 V off, where 0.25 was allowed and predicting no change gives 0.44. That supports a large change's direction, and not its size. The other quantities are unchecked. No measured shift was compared for C. Measured with Dy alone, in other stacks: about −0.25 V from a 1 nm cap, of which an unknown share reached the interface (Van Elshocht et al., Journal of Vacuum Science and Technology B 27, 209, 2009).", "limits": "There is no silicon channel, gate metal or fixed charge, and the layer was put at the interface by hand. The potentials have no explicit long-range electrostatics. PET-MAD's energies favour large dipoles more than r²SCAN's do, so it probably exaggerates differences between layers. The slab's free faces can set its gap. The melt's height is fixed by an assumed volume for each oxide, which the added thickness mostly repeats.", "note": "This is one small glass. Its step scatters from glass to glass by 0.6 to 1.2 V, depending on the layer, so only the mean of many is a prediction. A state's shares are as our DFT code divides it among the atoms, and another division would give other shares.", "caution": "Some of these results are doubtful; see the notes after them.", "zero_of_the_shifts": "The blank only adds HfO₂ to HfO₂, which should shift nothing, yet its vacuum step lies 0.26 ± 0.05 V from that of the stack with no layer, for an unknown cause. So the zero of these shifts is unsure by about that much, and those from the blank were mostly more negative than the measured ones.", "r2SCAN": {"vacuum_step_hafnia_less_silica_eV": -3.739, "slab_gap_eV": 2.065, "highest_filled_state_shares": {"O": 0.95, "Si": 0.05, "Hf": 0.0, "C": 0.0, "Dy": 0.0}, "lowest_empty_state_shares": {"O": 0.4, "Si": 0.0, "Hf": 0.6, "C": 0.0, "Dy": 0.0}, "threshold_shift_V": 2.131, "largest_force_left_eV_per_angstrom": 0.547, "dopants": {"C": {"effective_coordination_number": 2.28, "oxygen_bond_angstrom": 1.201, "share_of_its_oxygens_on_Si": 0.0, "share_of_its_oxygens_on_Hf": 0.36}, "Dy": {"effective_coordination_number": 5.99, "oxygen_bond_angstrom": 2.308, "share_of_its_oxygens_on_Si": 0.14, "share_of_its_oxygens_on_Hf": 0.71}}, "Si_O_Si_bridges": 47, "oxygens_on_one_Si": 3, "O_O_bonds": 0}, "structure_from_the_learned_potentials": {"cell_angstrom": [10.5, 10.5, 30.0], "elements": "O O O Si O Si O Si O O O Si Si O Si O Si O O Si O O O Si Si O O O Si Si O Si O Si O Si O Si O Si O O Si O Si O O O O Si O O O O O O O O O O Si O Si O Si O O O O O Si O Hf Hf O Hf O O O O O O Hf O Hf Hf O Hf O Hf O O O O O Hf Hf Hf O O Hf O Hf O O O O Hf Hf O O O Hf O O O Hf O O Hf O O O Hf O O O O O O Hf O Hf O O O Hf O O Hf O O Hf O C C O O O O O O O Dy C O C O O C O Dy O O O O C", "tags": "11101001101000111110100100000011100101010110010010110101001111001000111022211212212212111122111211121212112121212212112221222121211121221212122111111111111111111111111", "positions_angstrom": [[2.494, 5.954, 9.999], [4.879, 3.693, 11.109], [4.686, 0.414, 9.925], [3.048, 6.274, 8.526], [5.613, 5.392, 9.614], [3.704, 4.766, 6.06], [3.866, 1.414, 7.571], [3.533, 0.339, 11.051], [4.022, 9.739, 12.131], [5.513, 8.206, 5.446], [7.262, 3.1, 11.713], [8.765, 9.824, 6.379], [5.03, 0.634, 8.388], [2.208, 0.648, 5.622], [4.511, 8.328, 12.742], [7.662, 9.737, 14.612], [5.616, 6.896, 9.066], [8.689, 7.497, 11.436], [8.364, 1.434, 9.948], [8.962, 6.721, 6.57], [3.53, 7.148, 12.213], [8.94, 5.704, 7.849], [10.147, 10.12, 5.534], [2.331, 6.22, 11.576], [7.987, 1.631, 8.365], [7.657, 6.452, 5.599], [0.04, 3.918, 9.007], [5.44, 9.821, 7.496], [5.764, 9.775, 5.889], [8.961, 4.293, 8.646], [6.138, 8.087, 12.566], [7.073, 7.228, 11.495], [0.475, 1.258, 9.282], [3.611, 1.467, 5.971], [2.461, 5.691, 5.458], [6.468, 4.402, 10.813], [8.666, 0.412, 7.568], [9.053, 10.291, 13.674], [1.766, 6.825, 7.704], [0.94, 10.196, 9.279], [6.324, 6.992, 7.643], [7.89, 4.427, 9.828], [3.31, 3.366, 11.335], [6.371, 1.542, 8.438], [6.106, 6.777, 6.038], [9.914, 9.2, 12.803], [8.414, 3.063, 7.716], [5.112, 5.533, 5.635], [2.279, 10.229, 10.211], [1.471, 6.856, 6.095], [6.466, 7.801, 10.094], [0.009, 9.1, 10.134], [4.819, 0.511, 5.294], [4.484, 5.218, 17.158], [8.879, 8.308, 6.975], [8.561, 0.973, 12.666], [3.632, 4.993, 7.681], [3.628, 3.132, 5.648], [0.887, 7.081, 11.771], [2.14, 3.114, 10.199], [10.165, 8.212, 11.496], [6.772, 5.682, 11.848], [1.202, 9.896, 6.041], [1.726, 8.403, 5.561], [8.516, 2.11, 11.429], [1.096, 9.805, 7.645], [4.09, 7.516, 8.724], [7.354, 10.024, 5.562], [10.078, 2.709, 11.322], [2.598, 4.682, 12.167], [0.572, 2.734, 10.004], [10.402, 6.494, 5.828], [4.204, 9.429, 24.272], [9.46, 9.424, 24.284], [5.35, 0.676, 24.706], [6.028, 7.93, 18.933], [7.252, 2.264, 19.039], [0.424, 2.424, 22.887], [6.396, 0.579, 17.031], [5.676, 5.928, 22.887], [5.346, 4.178, 24.701], [4.377, 7.441, 20.195], [4.2, 5.925, 24.271], [8.206, 2.424, 22.701], [8.531, 9.457, 20.577], [1.542, 0.676, 23.169], [1.801, 4.21, 21.026], [3.33, 9.379, 20.541], [4.366, 0.66, 20.896], [0.544, 7.686, 19.396], [0.427, 9.425, 22.889], [8.202, 5.927, 22.7], [4.28, 4.298, 20.273], [1.894, 5.966, 19.022], [7.111, 4.195, 21.0], [1.536, 7.674, 23.165], [8.33, 2.454, 20.68], [5.823, 0.684, 19.398], [9.634, 7.748, 20.838], [2.91, 0.68, 24.645], [5.844, 9.395, 15.386], [0.104, 7.67, 24.699], [8.296, 5.958, 20.485], [5.346, 7.676, 24.703], [4.703, 9.548, 18.989], [9.9, 9.399, 18.838], [8.164, 0.676, 24.663], [0.63, 4.336, 19.265], [4.201, 2.425, 24.274], [7.085, 0.637, 21.073], [2.949, 5.922, 22.682], [5.108, 0.89, 15.303], [1.538, 4.174, 23.167], [2.955, 9.436, 22.684], [7.111, 7.76, 20.903], [5.682, 9.429, 22.892], [3.228, 2.423, 20.503], [9.604, 3.979, 20.476], [2.907, 4.177, 24.64], [9.458, 2.421, 24.284], [0.421, 5.923, 22.884], [1.865, 0.636, 21.016], [8.161, 7.676, 24.657], [6.792, 4.176, 23.183], [0.103, 4.173, 24.702], [8.688, 2.349, 16.469], [2.954, 2.423, 22.683], [4.538, 2.174, 18.934], [2.907, 7.678, 24.635], [1.913, 9.378, 19.11], [0.734, 0.542, 19.331], [1.654, 2.44, 19.156], [9.456, 5.922, 24.283], [9.9, 0.143, 15.008], [8.16, 4.175, 24.657], [8.21, 9.433, 22.701], [3.158, 5.901, 20.622], [0.108, 0.673, 24.704], [10.188, 3.637, 17.523], [6.796, 0.677, 23.186], [2.267, 0.188, 16.468], [5.68, 2.426, 22.893], [6.791, 7.677, 23.184], [7.298, 9.568, 18.982], [2.309, 1.257, 16.006], [3.972, 5.116, 16.108], [3.448, 5.064, 15.093], [2.343, 2.337, 15.604], [10.216, 1.394, 17.696], [9.842, 6.027, 19.07], [3.333, 1.756, 11.856], [4.456, 8.517, 14.371], [9.633, 0.817, 20.541], [8.694, 0.022, 16.727], [9.681, 2.518, 17.192], [5.692, 2.692, 16.533], [5.716, 1.488, 16.27], [6.077, 8.193, 16.925], [6.891, 6.015, 18.975], [1.129, 7.762, 15.928], [9.585, 5.876, 14.962], [5.886, 3.947, 18.742], [0.635, 7.73, 16.99], [10.384, 3.783, 14.366], [1.854, 7.677, 21.034], [1.607, 7.79, 14.891], [9.97, 4.822, 14.65]]}, "structure_after_r2SCAN": {"cell_angstrom": [10.5, 10.5, 30.0], "elements": "O O O Si O Si O Si O O O Si Si O Si O Si O O Si O O O Si Si O O O Si Si O Si O Si O Si O Si O Si O O Si O Si O O O O Si O O O O O O O O O O Si O Si O Si O O O O O Si O Hf Hf O Hf O O O O O O Hf O Hf Hf O Hf O Hf O O O O O Hf Hf Hf O O Hf O Hf O O O O Hf Hf O O O Hf O O O Hf O O Hf O O O Hf O O O O O O Hf O Hf O O O Hf O O Hf O O Hf O C C O O O O O O O Dy C O C O O C O Dy O O O O C", "tags": "11101001101000111110100100000011100101010110010010110101001111001000111022211212212212111122111211121212112121212212112221222121211121221212122111111111111111111111111", "positions_angstrom": [[2.535, 5.856, 9.972], [4.917, 3.692, 11.126], [4.673, 0.378, 9.918], [3.048, 6.274, 8.526], [5.648, 5.426, 9.66], [3.704, 4.766, 6.06], [3.866, 1.414, 7.571], [3.516, 0.318, 11.03], [4.007, 9.705, 12.112], [5.513, 8.206, 5.446], [7.325, 3.151, 11.748], [8.765, 9.824, 6.379], [5.03, 0.634, 8.388], [2.208, 0.648, 5.622], [4.442, 8.292, 12.715], [8.204, 9.69, 14.273], [5.616, 6.91, 9.065], [8.718, 7.565, 11.432], [8.394, 1.499, 9.933], [8.962, 6.721, 6.57], [3.565, 7.08, 12.133], [8.94, 5.704, 7.849], [10.147, 10.12, 5.534], [2.348, 6.13, 11.524], [7.987, 1.631, 8.365], [7.657, 6.452, 5.599], [0.04, 3.918, 9.007], [5.44, 9.821, 7.496], [5.764, 9.775, 5.889], [8.961, 4.293, 8.646], [6.192, 8.161, 12.667], [7.115, 7.271, 11.496], [0.492, 1.245, 9.293], [3.611, 1.467, 5.971], [2.461, 5.691, 5.458], [6.5, 4.433, 10.832], [8.666, 0.412, 7.568], [9.459, 10.35, 13.366], [1.766, 6.825, 7.704], [0.952, 10.184, 9.236], [6.324, 6.992, 7.643], [7.921, 4.451, 9.854], [3.348, 3.334, 11.299], [6.371, 1.542, 8.438], [6.106, 6.777, 6.038], [10.271, 9.259, 12.508], [8.414, 3.063, 7.716], [5.112, 5.533, 5.635], [2.247, 10.194, 10.238], [1.471, 6.856, 6.095], [6.402, 7.84, 10.157], [0.04, 8.981, 9.933], [4.819, 0.511, 5.294], [5.365, 5.264, 16.237], [8.879, 8.308, 6.975], [8.744, 1.013, 12.516], [3.632, 4.993, 7.681], [3.628, 3.132, 5.648], [0.896, 6.966, 11.657], [2.203, 3.09, 10.139], [10.26, 8.152, 11.313], [6.811, 5.737, 11.886], [1.202, 9.896, 6.041], [1.726, 8.403, 5.561], [8.596, 2.208, 11.378], [1.096, 9.805, 7.645], [4.09, 7.516, 8.724], [7.354, 10.024, 5.562], [10.156, 2.78, 11.291], [2.603, 4.618, 12.152], [0.624, 2.739, 9.96], [10.402, 6.494, 5.828], [4.998, 9.494, 23.437], [10.254, 9.489, 23.449], [6.144, 0.741, 23.871], [6.736, 7.93, 18.2], [7.953, 2.285, 18.212], [1.218, 2.489, 22.052], [6.838, 0.573, 16.367], [6.47, 5.993, 22.052], [6.14, 4.244, 23.866], [5.117, 7.489, 19.449], [4.994, 5.99, 23.436], [9.0, 2.489, 21.866], [9.292, 9.531, 19.751], [2.335, 0.741, 22.334], [2.558, 4.277, 20.193], [4.035, 9.446, 19.718], [5.086, 0.742, 20.105], [1.276, 7.771, 18.572], [1.221, 9.491, 22.054], [8.995, 5.992, 21.865], [5.034, 4.377, 19.395], [2.626, 6.049, 18.185], [7.892, 4.227, 20.195], [2.33, 7.74, 22.33], [9.093, 2.487, 19.823], [6.508, 0.729, 18.611], [10.396, 7.836, 20.02], [3.704, 0.746, 23.81], [6.291, 9.212, 14.704], [0.897, 7.735, 23.864], [9.04, 5.985, 19.655], [6.14, 7.741, 23.867], [5.421, 9.576, 18.245], [10.612, 9.514, 18.031], [8.958, 0.741, 23.827], [1.37, 4.42, 18.383], [4.995, 2.49, 23.439], [7.842, 0.694, 20.254], [3.743, 5.987, 21.847], [5.608, 0.758, 14.579], [2.331, 4.239, 22.332], [3.749, 9.502, 21.849], [7.879, 7.801, 20.113], [6.475, 9.494, 22.057], [3.951, 2.508, 19.665], [10.364, 4.005, 19.591], [3.7, 4.242, 23.805], [10.252, 2.486, 23.449], [1.215, 5.988, 22.049], [2.602, 0.72, 20.153], [8.955, 7.742, 23.822], [7.586, 4.242, 22.348], [0.897, 4.238, 23.866], [9.233, 2.584, 15.766], [3.748, 2.489, 21.848], [5.239, 2.23, 18.129], [3.701, 7.743, 23.799], [2.627, 9.44, 18.289], [1.466, 0.645, 18.457], [2.4, 2.542, 18.297], [10.249, 5.987, 23.448], [10.407, 0.266, 14.61], [8.954, 4.24, 23.822], [9.004, 9.499, 21.866], [3.893, 5.952, 19.777], [0.901, 0.738, 23.869], [10.919, 3.816, 16.627], [7.59, 0.742, 22.351], [2.568, 0.594, 16.106], [6.474, 2.491, 22.058], [7.585, 7.742, 22.349], [8.008, 9.6, 18.178], [2.662, 1.564, 15.451], [5.023, 5.155, 15.11], [4.661, 5.083, 14.026], [2.765, 2.537, 14.845], [10.606, 1.67, 17.2], [10.574, 6.101, 18.27], [3.345, 1.734, 11.839], [4.468, 8.456, 14.334], [10.405, 0.862, 19.78], [9.122, 0.189, 16.26], [10.234, 2.738, 16.47], [6.177, 2.633, 15.704], [6.183, 1.412, 15.515], [6.619, 8.074, 16.242], [7.629, 6.029, 18.198], [1.495, 7.968, 15.124], [9.236, 6.546, 14.5], [6.594, 3.962, 17.822], [1.201, 7.765, 16.243], [10.15, 4.604, 13.599], [2.604, 7.74, 20.21], [1.761, 8.134, 14.022], [9.683, 5.568, 14.035]]}, "notes_on_the_results": {"known_limit": "Where our DFT code holds a lanthanide's 4f shell in the core, it uses pslibrary's PAW files with an added f projector. That projector was set by agreement with VASP, so a repeat in VASP isn't wholly independent. "}, "run_times": ["melt and quench of 2 cells with the learned potential PET-MAD, 64 runs (167 atoms): 2,157 to 5,094 s each on 4 vCPUs (AMD EPYC, Intel Xeon).", "r²SCAN relaxation in our DFT code, 122 runs (167 atoms): 182 to 1,385 s each on 16 vCPUs (AMD EPYC, Intel Xeon).", "HSE06 single point in our DFT code, 4 runs (167 atoms): 470 to 719 s each on 16 vCPUs (AMD EPYC).", "r²SCAN relaxation in our DFT code (167 atoms): 643 s on 16 vCPUs (AMD EPYC)."]}